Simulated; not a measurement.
{"formula": "Sc4GaSnN", "space_group": "Cmcm", "property": "Bader charges", "method": {"name": "r²SCAN, with Bader's analysis of the density", "program": "our DFT code", "known_error": "In our tests on over 100 crystals, our DFT code's and VASP's mean charges of an element differed by 0.01 e in the median, and by about 0.3 e at most, in perchlorates, where our DFT code's match a calculation with all the electrons."}, "notes": ["A Bader charge is not an oxidation state: in a salt it's usually smaller, and in an alloy it also counts how the atoms share the space.", "Our own script averages the atoms' charges, and gives any maximum of the density on a bond between two like atoms of a non-metal or metalloid to those atoms.", "Electrons between the atoms, as in an electride, count as an atom's unless the density has a maximum there.", "The values leave out spin–orbit coupling."], "caution": "The crystal's structure or ground state is in some doubt; see the notes after the results.", "structure": {"cell": {"a": 6.102, "b": 14.727, "c": 6.107}, "sites": [["Sc", "4c", 0, 0.0873, 0.25], ["Sc", "4c", 0, 0.405, 0.25], ["Sc", "8d", 0.25, 0.25, 0], ["Ga", "4c", 0, 0.8868, 0.25], ["Sn", "4c", 0, 0.6049, 0.25], ["N", "4c", 0, 0.2488, 0.25]], "relaxed_in": "r²SCAN", "starting_structure": "a calculated one from the Alexandria database"}, "values": {"mean_charges_e": {"Sc": 1.54, "Ga": -2.1, "Sn": -2.07, "N": -1.98}, "mean_basin_volumes_Å3": {"Sc": 12.0, "Ga": 35.7, "Sn": 39.6, "N": 13.9}}, "ground_state": {"method": "r²SCAN", "program": "our DFT code", "energy_above_hull_meV_per_atom": 42, "magnetic_order": "none"}, "notes_on_the_results": {"notes": ["The remaining notes are on the crystal's structure and ground state.", "The ground state's bands, in r²SCAN, touch or overlap only slightly, and that functional can close a real gap."]}, "run_times": {"this_property": ["Our DFT code, r²SCAN single point with Bader charges (14 atoms, 320 k-points): 21 s on 16 vCPUs (Intel Xeon)."]}}